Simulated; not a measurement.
{"formula": "CdIn2F4", "space_group": "I4/mmm", "property": "relaxed structure and formation energy", "method": {"name": "r²SCAN+rVV10", "program": "dft", "known_error": "On layered crystals in our tests, it missed measured formation enthalpies by 0.08 eV per atom and volumes by 1.9% on average; but in 131 F-rich crystals, r²SCAN+rVV10, mostly without a U, made every volume smaller than the measured one, by 6% on average. Its competing phases and elements may have used any of our builds. Put on one zero, their energies agreed within 0.13 meV per atom in nine of ten, but about one magnetic run in fifty ended in another state."}, "notes": ["A learned potential took the relaxation's first steps, and DFT finished it. No distortion of lower symmetry was looked for, except any that an order of spins or orbitals brings, so the crystal may be unstable against one.", "The hull is built from a list of measured and predicted phases of these elements, in the same method. Most of those were relaxed by a learned potential and then loosely by DFT, which in a few left the potential's cell as it was.", "The formation energy is relative to hcp Cd, fcc In and F₂ molecules.", "Our list of phases has no other structure of this formula, so none was compared."], "caution": "Some of these results are doubtful; see the notes after them.", "values": {"formation_energy_eV_per_atom": -2.167, "energy_above_hull_meV_per_atom": 0, "cohesive_energy_eV_per_atom": 3.62, "band_gap_eV": 0.9, "gap_is_direct": false, "least_direct_gap_eV": 1.41, "density_g_per_cm3": 6.13, "volume_Å3_per_atom": 16.18, "magnetic_order": "none", "dimensions_of_bonding": 2, "is_polar": false, "nearest_neighbours_Å": {"Cd–F": 2.34, "In–F": 2.39}, "neighbours": {"Cd": "8 F at 2.34 Å [CdF₈ cube]", "In": "4 F at 2.39 Å [InF₄, all to one side, with angles of 69 and 107°]", "F": "2 Cd at 2.34 Å and 2 In at 2.39 Å"}, "shortest_distances_of_other_pairs_Å": {"In–In": 3.47, "Cd–Cd": 3.84, "Cd–In": 3.87}, "lowest_mixture_of_other_formulas": [{"formula": "CdF2", "space_group": "Fm-3m", "share_of_atoms": 0.429, "formation_energy_eV_per_atom": -2.529, "structure_is_from": "the Materials Project"}, {"formula": "InF3", "space_group": "Pnma", "share_of_atoms": 0.381, "formation_energy_eV_per_atom": -2.841, "structure_is_by_analogy": true}, {"formula": "In", "share_of_atoms": 0.191}], "energy_above_that_mixture_meV_per_atom": -1}, "structure": {"cell": {"a": 3.84, "c": 15.368}, "sites": [["Cd", "2a", 0, 0, 0], ["In", "4e", 0, 0, 0.3202], ["F", "8g", 0, 0.5, 0.0873]], "relaxed_in": "r²SCAN+rVV10", "before_relaxation": {"source": "a calculated one from the Alexandria database", "space_group": "I4/mmm", "cell": {"a": 3.948, "c": 15.991}, "sites": [["Cd", "2a", 0, 0, 0], ["In", "4e", 0, 0, 0.3245], ["F", "8g", 0, 0.5, 0.0858]]}}, "notes_on_the_results": {"notes": ["Through its 8 F, Cd shares edges with 4 Cd and 8 In. Through its 4 F, In shares edges with 4 Cd, and corners with 4 In (In–F–In 107°).", "The strongest bonds, judged by their lengths, form layers, and the shortest contact between those is In–In at 3.47 Å.", "The InF₃ in the mixture lies 9 meV per atom below a measured form, which is in space group R-3c (COD 1535574).", "The relaxed crystal is itself among the listed phases, one from Alexandria.", "No moments survive from a start with parallel spins.", "The band gap is indirect, from a point near k = (0.13, 0.13, 0) to the zone-boundary point k = (0.5, 0.5, 0). The least direct gap lies at Γ. Here k is in the reciprocal axes of the conventional cell.", "At its size, the gap in r²SCAN+rVV10 is typically 20 to 40% too narrow, by our tests, and can be under half the real one."]}, "run_times": {"relaxation_and_ground_state": ["The learned potential PET-MAD, first guess at the structure, which DFT may not use (7 atoms): 8 s on 4 vCPUs (AMD EPYC).", "r²SCAN+rVV10 single point (7 atoms, 72 k-points, spin-polarised): 8 s on 4 vCPUs (Intel Xeon Platinum 8375C).", "r²SCAN+rVV10 relaxation, 2 runs (7 atoms): 9 s (400 k-points, 5 steps) and 16 s (243 k-points, 7 steps) on 4 vCPUs.", "r²SCAN+rVV10 single point with band energies, 2 runs (7 atoms, 243 k-points): 7 s (bands at 31 k-points) and 18 s (bands at 128 k-points) on 4 vCPUs (Intel Xeon).", "Together these used 4.4 vCPU-minutes."]}}